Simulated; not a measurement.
{"material": "amorphous Si₆₄C₂₉O₇ at 2.610 g/cm³", "nominal_atomic_percent": {"C": 29.0, "O": 7.0, "Si": 64.0}, "how_its_cells_were_made": "Learned potentials (NEPs) cooled 6 melts of about 100 atoms (starting temperature 3200 to 3600 K) at 7.6 to 130 K/ps, at the stated density. Of several coolings of each, the amorphous one of lowest energy was annealed by the learned potential PET-MAD. The amorphous ones were 6 from the NEP fitted to PBEsol. VASP, in r²SCAN+rVV10 without spin, then relaxed each glass's atoms at 0 K. Springs hindered gas molecules from forming while it was hot, and O from bonding to C or H. The density is an input. So fast a quench leaves far more dangling bonds than a real film has, and the composition may really crystallise or unmix.", "cell": "Number 5 of 6. One cell's values scatter about the glass's.", "atoms_in_the_cell": {"C": 29, "O": 7, "Si": 64}, "structure": {"method": "A learned potential's quench, last relaxed in r²SCAN+rVV10 by our DFT code.", "cubic_cell_side_angstrom": 11.283, "positions_angstrom": {"C": [[4.82, 10.5, 8.46], [5.01, 4.55, 9.18], [6.43, 0.86, 9.8], [0.62, 7.91, 8.53], [10.16, 11.24, 10.45], [6.27, 3.32, 0.52], [8.74, 9.09, 1.04], [7.97, 0.88, 1.23], [10.22, 9.41, 3.96], [7.84, 9.21, 9.41], [3.06, 3.65, 0.38], [2.93, 8.57, 10.31], [0.7, 8.21, 1.43], [5.05, 2.11, 7.22], [4.62, 0.94, 0.81], [1.54, 11.01, 8.99], [6.55, 7.21, 2.03], [1.03, 9.47, 6.3], [2.19, 5.35, 9.0], [3.53, 4.23, 6.35], [4.44, 3.05, 3.33], [4.85, 5.85, 4.26], [1.44, 1.12, 0.87], [3.27, 2.02, 9.5], [6.02, 10.14, 2.74], [2.9, 9.95, 1.8], [2.82, 7.29, 6.34], [5.62, 9.38, 0.08], [6.57, 5.03, 6.72]], "O": [[10.17, 10.13, 7.88], [10.52, 10.8, 1.75], [2.15, 4.65, 3.81], [4.77, 5.28, 1.55], [1.08, 11.1, 3.74], [3.41, 7.28, 2.42], [1.69, 8.55, 4.02]], "Si": [[11.16, 2.73, 8.45], [1.91, 1.47, 8.33], [6.11, 2.23, 3.87], [6.85, 8.96, 1.49], [7.94, 3.84, 3.74], [4.87, 6.52, 2.53], [1.26, 4.34, 0.51], [9.14, 10.56, 9.06], [4.48, 7.3, 5.38], [10.38, 9.17, 2.1], [5.76, 9.13, 4.39], [6.19, 10.23, 9.79], [3.09, 9.83, 8.89], [7.72, 9.25, 5.75], [7.37, 7.29, 3.77], [7.82, 8.26, 7.78], [1.82, 9.38, 0.33], [10.46, 6.22, 5.78], [0.73, 11.18, 10.77], [6.33, 1.48, 0.27], [4.91, 10.37, 6.48], [3.7, 4.46, 4.46], [1.11, 3.3, 3.72], [8.33, 1.1, 6.35], [10.25, 4.04, 4.78], [10.58, 6.98, 9.59], [4.59, 7.87, 10.82], [3.11, 5.78, 7.41], [0.5, 4.68, 9.54], [0.48, 9.75, 8.02], [7.22, 0.36, 2.92], [7.95, 4.49, 7.97], [2.25, 8.39, 2.53], [9.52, 3.05, 6.78], [7.31, 6.25, 0.44], [4.85, 6.43, 8.93], [9.72, 1.78, 10.0], [0.95, 7.56, 6.62], [6.51, 4.46, 10.25], [0.29, 2.52, 1.57], [9.36, 7.92, 4.68], [4.65, 10.49, 1.38], [5.15, 3.97, 7.34], [1.87, 7.13, 9.74], [4.59, 3.68, 1.47], [0.63, 6.62, 0.41], [6.62, 5.38, 4.87], [7.79, 4.13, 1.42], [4.85, 1.15, 8.8], [6.09, 6.86, 7.11], [9.23, 2.4, 0.93], [9.24, 6.39, 7.79], [8.62, 8.03, 10.76], [2.84, 9.18, 6.7], [0.66, 9.74, 4.55], [9.21, 10.89, 0.72], [3.39, 3.95, 9.83], [3.25, 2.29, 6.43], [2.1, 0.22, 2.48], [7.91, 1.18, 8.68], [3.09, 1.81, 3.96], [3.09, 1.76, 0.11], [5.97, 1.19, 5.92], [8.9, 10.84, 4.52]]}}, "density": {"method": "It's an input.", "g_per_cm3": 2.61}, "pressure": {"method": "The static pressure at that density, in r²SCAN+rVV10 by our DFT code.", "known_error": "It was within 1.5 GPa of VASP's in 19 films. It depends on the quench, and isn't a prediction of a deposited film's stress.", "gpa": -1.9}, "thermal_conductivity": {"method": "Calculated by the harmonic theory of Allen and Feldman, in r²SCAN+rVV10 without spin, by our plane-wave PAW DFT code. That relaxed the cell's atoms again at its volume, to 0.003 eV/Å, and found its force constants by perturbation theory, at 500 eV and the k-point (¼, ¼, ¼). They were interpolated to 4×4×4 wavevectors. The long-ranged forces of the Born charges are left out in this cell, where the filled and empty levels at that k-point, which may be a defect's, lie within 0.5 eV, and the levels there are smeared by 0.05 eV. A mode's diffusivity sums its couplings to the others by the heat flux, and we gave that sum's delta function a Gaussian's standard deviation of 1.4 meV, which is four spacings of the lower half of the modes. The modes have Bose–Einstein statistics, and the structure is frozen at every temperature. Anharmonicity, the long free paths of sound waves, any electrons' heat and a film's interfaces are left out.", "known_error": "It failed its check, and can read far too low. For 17 films of silicon nitride, silicon and carbon at room temperature, it gave a median 0.7 of the measured value, and 0.4 to 1.0 for eight in ten. It told them apart no better than one constant does. Hydrogenated silicon came out at a third of the measured value, and a bulk diamond-like carbon at under a tenth. Three carbon films read 0.8 to 1.5 at room temperature, and 0.4 to 0.9 at 100 K.", "cautions": ["Some of these results are doubtful; see the notes after them."], "at_300_k_w_per_m_k": 0.895, "along_x_y_and_z_at_300_k_w_per_m_k": [0.9, 0.874, 0.91], "by_temperature_w_per_m_k": {"100 K": 0.436, "150 K": 0.633, "200 K": 0.759, "250 K": 0.841, "300 K": 0.895, "400 K": 0.958, "500 K": 0.992, "600 K": 1.01}, "notes_on_the_results": {"cautions": ["In this cell, halving or doubling the Gaussian changes the value at 100 K by 19%."]}}, "run_times": ["r²SCAN+rVV10 relaxation, perturbation theory and Allen–Feldman sums in our DFT code (100 atoms): 466 s on 16 vCPUs (AMD EPYC)."]}